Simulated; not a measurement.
{"formula": "Ba3MnAmS6", "space_group": "R-3c", "property": "band gap", "method": {"name": "HSE06, without phonons or spin–orbit coupling", "program": "dft"}, "notes": ["HSE06 exaggerates a metal's splitting of the spins, and can make a half-metal of one that really has no such gap, or no moments.", "The calculation keeps the crystal's symmetry, so it could miss a gap that needs orbitals or charges to order, or atoms to pair.", "The remaining notes are on the crystal's structure and ground state.", "Nearly all the compounds of Am from which the hull is built are copies of like elements' compounds, so a missing competing phase is likelier than usual.", "A partly filled 5f shell has several states in r²SCAN, and a calculation can end in one that is up to 0.1 eV per atom above the lowest, with another gap and another ranking of the magnetic orders. In our tests against measurement, r²SCAN bound trivalent americium too weakly, by about 0.8 eV for each Am atom, and tetravalent by 0.4. So it can make americium divalent where it really isn't.", "The ground state's moments on americium are the spins alone, without the orbital moments that spin–orbit coupling brings. In trivalent americium, the usual kind, the orbital moment cancels the spin, so americium may really have no moment.", "r²SCAN puts the filled 5f levels of americium too high and the empty ones too low, which can close a gap, and then makes its magnetic order unreliable.", "Without a U, r²SCAN+rVV10 can turn an insulating sulfide or selenide with moments into a metal, as r²SCAN did GaV₄S₈ in our tests, though most such metals had no gap in HSE06 either.", "r²SCAN+rVV10 can give a metal moments that are too large, or that the real one lacks, and can choose the wrong order."], "caution": "Some of these results are doubtful; see the notes after them.", "values": {"band_gap_eV": 0.0, "gap_of_one_spin_eV": 3.19}, "structure": {"cell": {"a": 11.937, "c": 13.773}, "sites": [["Ba", "18e", 0.3768, 0, 0.25], ["Mn", "6b", 0, 0, 0], ["Am", "6a", 0, 0, 0.25], ["S", "36f", 0.0254, 0.1785, 0.3901]], "relaxed_in": "r²SCAN+rVV10", "starting_structure": "a guess, made by putting other elements into another crystal's structure, with its cell estimated from like compounds, by learned potentials and a fit to DFT's volumes"}, "ground_state": {"method": "r²SCAN+rVV10", "program": "dft", "energy_above_hull_meV_per_atom": 0, "band_gap_eV": 0.0, "band_gap_with_spin_orbit_eV": 0.0, "magnetic_order": "ferromagnetic"}, "notes_on_the_results": {"notes": ["It is a half-metal in HSE06: the minority spin has a gap of 3.19 eV, with the Fermi level about 1.1 eV above the gap's lower edge.", "HSE06's state is the lower of two that were found with the d or f orbitals filled differently, by 29 meV per atom.", "In r²SCAN+rVV10 it is a half-metal too.", "The remaining notes are on the crystal's structure and ground state.", "The Mn ions lie on a symmetry axis and, by a rough count from the net moment, may have their d level partly filled, and no run started from a Jahn–Teller distortion that alternates from ion to ion. So r²SCAN+rVV10 could have missed a gap that needs such a distortion, or an order of the orbitals or charges.", "Spin–orbit coupling takes the ground state's density of states at the Fermi level from 0.32 to 0.63 per eV per atom. So large a change may come from a sharp peak, and is then unreliable."], "on_the_method": {"known_error": "In our tests HSE06 and r²SCAN disagreed on which magnets are half-metals, as on Co₂MnSi and Co₂FeSi, and we have no test of one spin's gap against measurement."}}, "run_times": {"this_property": ["HSE06 single point with band energies, 4 runs (22 atoms, 32 k-points, bands at 4 k-points, spin-polarised): 11 min to 2.0 h each on 32 vCPUs (Intel Xeon), summing to 3.4 h.", "PBEsol+U single point, 7 runs (22 atoms, 2×2×2 k-mesh, spin-polarised): 37 s to 7.0 min each on 4 vCPUs (Intel Xeon), summing to 17 min.", "PBEsol+U search for the lowest filling of the orbitals (22 atoms, 2×2×2 k-mesh, spin-polarised, light settings): 19 min on 4 vCPUs (Intel Xeon).", "Together these used 112 vCPU-hours."]}}